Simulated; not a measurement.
{"formula": "TiTaC2", "space_group": "P4/mmm", "property": "dilute substitutional solute", "of": {"solute": "Rh"}, "method": {"name": "r²SCAN supercell, relaxed in a fixed cell and corrected for its strain", "program": "dft", "known_error": "In pure non-magnetic metals, plain r²SCAN missed 22 measured heats of solution by 0.13 eV on average and up to 0.5, 32 changes of volume by 0.6 Å³ and up to 3.8, with transition metals' the worst, and 18 bindings with a vacancy by 0.07 eV and up to 0.2, and all three heats at saturation were 0.3 to 0.7 eV too high; no compound was checked."}, "notes": ["One atom of Rh took the place of one of Ti or Ta or C in a supercell of 68 atoms that repeats every 9.3 Å, and the atoms were relaxed in the fixed cell. Each of four unlike sites was calculated.", "No site between the atoms was calculated. Each relaxation kept its starting symmetry, so a lower form with less would have been missed. Zero-point motion and the entropy of vibrations are left out.", "An element's sites are numbered in the order in which the structure lists them.", "The values leave out spin–orbit coupling."], "structure": {"cell": {"a": 3.115, "c": 4.391}, "sites": [["Ti", "1a", 0, 0, 0], ["Ta", "1d", 0.5, 0.5, 0.5], ["C", "1b", 0, 0, 0.5], ["C", "1c", 0.5, 0.5, 0]], "relaxed_in": "r²SCAN", "starting_structure": "an ordered model of a disordered alloy, made by putting other elements into a structure from the Materials Project or the Crystallography Open Database and relaxing it with the learned potential PET-OMat"}, "values": {"replaces": "Ti", "heat_of_solution_from_its_element_eV": 2.26, "chemical_potential_of_the_replaced_atom_for_that_heat_from_its_element_eV": -2.14, "heat_of_solution_at_saturation_eV": 2.63, "change_of_volume_Å3_per_solute_atom": 0.4}, "ground_state": {"method": "r²SCAN", "program": "dft", "energy_above_hull_meV_per_atom": 0, "magnetic_order": "none"}, "notes_on_the_results": {"notes": ["Its heat of solution on Ti is 2.26 eV, counted from fcc Rh (space group Fm-3m). That is for the growth of the host that favours the solute most, with a chemical potential, counted from the element at 0 K, of −2.14 eV for Ti, in equilibrium with elemental C and solid Ti₂Ta₃C₅ from our own calculations. It would be 2.38 eV on Ta, 3.14 eV on C2 and 3.94 eV on C1, in the growth that favours each. So those differences aren't site preferences. In a growth in which the host is poorest in Ti, the Rh prefers the site of Ti to that of Ta by 0.15 eV. In a growth in which the host is poorest in Ta, the Rh prefers the site of Ti to that of Ta by 0.09 eV. In a growth in which the host is poorest in C, the Rh prefers the site of Ti to that of C2 by 0.04 eV. At saturation the heat on Ti is 2.63 eV, with chemical potentials, counted from the elements at 0 K, of −0.37 eV for Rh and −2.14 eV for Ti, in equilibrium with elemental C, solid Ti₂Ta₃C₅ from our own calculations and solid TaRh₃ from the Materials Project. That heat depends on how stable solid Ti₂Ta₃C₅ really is, for which only a predicted structure was used. The higher that is, the less dissolves.", "Relaxing moves the nearest atoms: 6 C by 0.02 Å outwards on average. By the cell's stress and the host's bulk modulus, each atom of Rh would swell the crystal by 0.4 Å³, or 4% of a mean atom's volume. The Rh has next to no moment."]}, "run_times": {"this_property": ["Choice of a supercell: 3 s on 16 vCPUs (AMD EPYC).", "r²SCAN single point, 11 runs: from 12 s (4 atoms, 3,570 k-points) to 3.6 min (68 atoms, 210 k-points) on 16 vCPUs (AMD EPYC), summing to 16 min.", "r²SCAN relaxation in a fixed cell, 8 runs (68 atoms, 3×3×3 k-mesh): from 27 s (4 steps) to 61 s (6 steps) on 16 vCPUs (AMD EPYC), summing to 6.0 min.", "Together these used 6.0 vCPU-hours.", "Its runs, timed or not, include those on the perfect crystal, but not any shared ones behind its elements' energies and its competing phases."]}}